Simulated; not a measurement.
{"formula": "Mg4Ni", "space_group": "I4/m", "property": "surface energy and work function", "of": {"face": "(1 1 0)", "termination": "Mg, with Mg at 0.83 Å and Ni at 1.86 Å beneath it as cut"}, "method": {"name": "r²SCAN on a slab", "program": "dft", "known_error": "In our r²SCAN tests, work functions were 0.2 eV too low on average and up to 0.7 (37 faces of 16 crystals), and five elements' mean surface energies within 21% of measurement; compounds' are untested."}, "notes": ["The surface stress is rough: in our test on one face of a metal, it went from 0.8 to 1.9 N/m with the mesh and the thickness.", "The cut breaks 35.0 Mg–Mg (3.10 to 3.11 Å) bonds per nm², for the two new faces together.", "The slab is bare and stoichiometric. A learned potential (PET-OMat) chose its cut and starting positions, from which r²SCAN relaxed it. A reconstruction may have been missed, and no other thickness was tried."], "values": {"surface_energy_J_per_m2": 0.75, "work_function_eV": 3.53, "tensile_surface_stress_averaged_over_directions_N_per_m": 0.7, "outer_atoms_move_out_from_slab_middle_A": {"Mg": -0.06}}, "structure": {"cell": {"a": 7.66, "c": 3.168}, "sites": [["Mg", "8h", 0.2334, 0.4237, 0], ["Ni", "2a", 0, 0, 0]], "relaxed_in": "r²SCAN", "starting_structure": "a calculated one from the Alexandria database", "slab": {"atoms": 15, "thickness_A": 16.2, "surface_cell": {"a": 3.17, "b": 5.64, "gamma": 73.7}}}, "ground_state": {"method": "r²SCAN", "program": "dft", "energy_above_hull_meV_per_atom": 21, "magnetic_order": "none"}, "run_times": {"this_property": ["The learned potential PET-OMat, first guess at the structure, which DFT may not use (5 atoms): 14 s on 4 vCPUs (Intel Xeon).", "The learned potential PET-OMat, screening and relaxations of candidate slabs, 3 runs (at most 112 atoms): from 30 s (1 face) to 2.8 min (13 faces) on 16 vCPUs (AMD EPYC), summing to 3.9 min.", "r²SCAN relaxation in a fixed cell, 4 runs (cell with vacuum): from 9 s (15 atoms, 84 k-points, 3 steps) to 81 s (30 atoms, 36 k-points, 4 steps) on 16 vCPUs, summing to 2.4 min.", "r²SCAN single point, 4 runs (cell with vacuum): from 24 s (15 atoms, 180 k-points) to 45 s (20 atoms, 144 k-points) on 16 vCPUs, summing to 2.4 min.", "r²SCAN single point, 3 runs (5 atoms): from 91 s (2,160 k-points) to 1.7 min (2,448 k-points) on 4 vCPUs (Intel Xeon), summing to 4.9 min.", "Together these used 2.7 vCPU-hours.", "These runs were for 4 cuts of its faces together."]}}